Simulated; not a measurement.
{"series": "A molecule parts over two of the surface's atoms (the etchant: HX; the proton's relay: none; the surface: bare α-Al₂O₃(0001); the earlier steps: 1 × HX on one O; the atoms to which its halves are drawn: Al and OH)", "what_changes": "the halogen X", "about": "These values are gathered from the members' own records, and the series may have further members that aren't given here. A pair of members is compared in the methods that have both. The methods disagree on it if two put it in opposite orders, each by more than any stated margin, and it's otherwise too close to tell if one is within that margin. Signs are counted likewise. A percentage is null where the mean size is within the margin. Agreement between methods doesn't show that they're right.", "quantities": [{"quantity": "the barrier from the lowest earlier minimum on the surface to the saddle, in eV", "methods_and_checks": ["Plane-wave PAW DFT on slabs in the DFT code, with no zero-point terms. A learned potential proposed the structures, r²SCAN+rVV10 converged them, and any other method is a single point on those. This sort of step hasn't been checked against measurements. Where 17 saddles from the same search were set against experiments, mostly for small molecules on silicon and metals, r²SCAN+rVV10's energy from the gas was off by 0.38 eV on average (70% of their mean size), and too low in 16. RPBE has no dispersion term, so can put a state that dispersion binds, as it does a large adsorbed molecule, far too high. The methods' agreement is therefore also counted without it."], "members": [{"member": "F", "note": "Its own record lists a doubt. Its path also pulls a cation from its site. Its path starts after some of the surface's atoms have changed their bonds, whose barrier wasn't calculated.", "r²SCAN+rVV10": 1.89, "HSE06-D3(BJ)": 1.95, "rev-vdW-DF2": 1.74, "RPBE": 1.4, "ωB97M-V": 2.04}, {"member": "Cl", "note": "Its own record lists a doubt. It counts from the gas bound at another site.", "r²SCAN+rVV10": 0.61, "HSE06-D3(BJ)": 0.69, "rev-vdW-DF2": 0.5, "RPBE": 0.48, "ωB97M-V": 0.64}], "agreement": {"margin": 0.03, "all methods but RPBE": {"on_each_member's_sign": {"agree": 2, "disagree": 0}, "on_each_pair's_order": {"agree": 1, "disagree": 0}}, "all methods": {"on_each_member's_sign": {"agree": 2, "disagree": 0}, "on_each_pair's_order": {"agree": 1, "disagree": 0}}, "HSE06-D3(BJ) against r²SCAN+rVV10": {"on_each_member's_sign": {"agree": 2, "disagree": 0}, "on_each_pair's_order": {"agree": 1, "disagree": 0}, "mean_difference": 0.07, "mean_absolute_difference_as_percent_of_the_mean_size": 5.6, "mean_absolute_difference_in_changes_between_members_as_percent_of_their_mean_size": 1.6}, "rev-vdW-DF2 against r²SCAN+rVV10": {"on_each_member's_sign": {"agree": 2, "disagree": 0}, "on_each_pair's_order": {"agree": 1, "disagree": 0}, "mean_difference": -0.13, "mean_absolute_difference_as_percent_of_the_mean_size": 10.4, "mean_absolute_difference_in_changes_between_members_as_percent_of_their_mean_size": 3.1}, "ωB97M-V against r²SCAN+rVV10": {"on_each_member's_sign": {"agree": 2, "disagree": 0}, "on_each_pair's_order": {"agree": 1, "disagree": 0}, "mean_difference": 0.09, "mean_absolute_difference_as_percent_of_the_mean_size": 7.2, "mean_absolute_difference_in_changes_between_members_as_percent_of_their_mean_size": 9.4}, "RPBE against r²SCAN+rVV10": {"on_each_member's_sign": {"agree": 2, "disagree": 0}, "on_each_pair's_order": {"agree": 1, "disagree": 0}, "mean_difference": -0.31, "mean_absolute_difference_as_percent_of_the_mean_size": 24.8, "mean_absolute_difference_in_changes_between_members_as_percent_of_their_mean_size": 28.1}}}, {"quantity": "the largest rise on the whole way from the reactants to the products, any desorption included, in eV", "methods_and_checks": ["Plane-wave PAW DFT on slabs in the DFT code, with no zero-point terms. A learned potential proposed the structures, r²SCAN+rVV10 converged them, and any other method is a single point on those. This sort of step hasn't been checked against measurements. Where 17 saddles from the same search were set against experiments, mostly for small molecules on silicon and metals, r²SCAN+rVV10's energy from the gas was off by 0.38 eV on average (70% of their mean size), and too low in 16. RPBE has no dispersion term, so can put a state that dispersion binds, as it does a large adsorbed molecule, far too high. The methods' agreement is therefore also counted without it."], "members": [{"member": "F", "note": "Its own record lists a doubt. Its path also pulls a cation from its site. Its path starts after some of the surface's atoms have changed their bonds, whose barrier wasn't calculated. In r²SCAN+rVV10 its surface after the step lies 1.94 eV above the lowest product found, so a better way to the gas may need up to that much less.", "r²SCAN+rVV10": 2.5, "HSE06-D3(BJ)": 2.35, "rev-vdW-DF2": 2.19, "RPBE": 1.4, "ωB97M-V": 2.5}, {"member": "Cl", "note": "Its own record lists a doubt. It counts from the gas bound at another site.", "r²SCAN+rVV10": 1.58, "HSE06-D3(BJ)": 1.52, "rev-vdW-DF2": 1.39, "RPBE": 0.64, "ωB97M-V": 1.54}], "agreement": {"margin": 0.03, "all methods but RPBE": {"on_each_member's_sign": {"agree": 2, "disagree": 0}, "on_each_pair's_order": {"agree": 1, "disagree": 0}}, "all methods": {"on_each_member's_sign": {"agree": 2, "disagree": 0}, "on_each_pair's_order": {"agree": 1, "disagree": 0}}, "HSE06-D3(BJ) against r²SCAN+rVV10": {"on_each_member's_sign": {"agree": 2, "disagree": 0}, "on_each_pair's_order": {"agree": 1, "disagree": 0}, "mean_difference": -0.105, "mean_absolute_difference_as_percent_of_the_mean_size": 5.1, "mean_absolute_difference_in_changes_between_members_as_percent_of_their_mean_size": 9.8}, "rev-vdW-DF2 against r²SCAN+rVV10": {"on_each_member's_sign": {"agree": 2, "disagree": 0}, "on_each_pair's_order": {"agree": 1, "disagree": 0}, "mean_difference": -0.25, "mean_absolute_difference_as_percent_of_the_mean_size": 12.3, "mean_absolute_difference_in_changes_between_members_as_percent_of_their_mean_size": 13.0}, "ωB97M-V against r²SCAN+rVV10": {"on_each_member's_sign": {"agree": 2, "disagree": 0}, "on_each_pair's_order": {"agree": 1, "disagree": 0}, "mean_difference": -0.02, "mean_absolute_difference_as_percent_of_the_mean_size": 1.0, "mean_absolute_difference_in_changes_between_members_as_percent_of_their_mean_size": 4.3}, "RPBE against r²SCAN+rVV10": {"on_each_member's_sign": {"agree": 2, "disagree": 0}, "on_each_pair's_order": {"agree": 1, "disagree": 0}, "mean_difference": -1.02, "mean_absolute_difference_as_percent_of_the_mean_size": 50.0, "mean_absolute_difference_in_changes_between_members_as_percent_of_their_mean_size": 17.4}}}, {"quantity": "the saddle's energy from the gas, in eV", "methods_and_checks": ["Plane-wave PAW DFT on slabs in the DFT code, with no zero-point terms. A learned potential proposed the structures, r²SCAN+rVV10 converged them, and any other method is a single point on those. This sort of step hasn't been checked against measurements. Where 17 saddles from the same search were set against experiments, mostly for small molecules on silicon and metals, r²SCAN+rVV10's energy from the gas was off by 0.38 eV on average (70% of their mean size), and too low in 16. RPBE has no dispersion term, so can put a state that dispersion binds, as it does a large adsorbed molecule, far too high. The methods' agreement is therefore also counted without it."], "members": [{"member": "F", "note": "Its own record lists a doubt. Its path also pulls a cation from its site. Its path starts after some of the surface's atoms have changed their bonds, whose barrier wasn't calculated.", "r²SCAN+rVV10": 1.16, "HSE06-D3(BJ)": 1.32, "rev-vdW-DF2": 1.07, "RPBE": 1.02, "ωB97M-V": 1.37}, {"member": "Cl", "note": "Its own record lists a doubt.", "r²SCAN+rVV10": -0.31, "HSE06-D3(BJ)": -0.25, "rev-vdW-DF2": -0.33, "RPBE": 0.04, "ωB97M-V": -0.18}], "agreement": {"margin": 0.03, "all methods but RPBE": {"on_each_member's_sign": {"agree": 2, "disagree": 0}, "on_each_pair's_order": {"agree": 1, "disagree": 0}}, "all methods": {"on_each_member's_sign": {"agree": 1, "disagree": 1}, "on_each_pair's_order": {"agree": 1, "disagree": 0}}, "HSE06-D3(BJ) against r²SCAN+rVV10": {"on_each_member's_sign": {"agree": 2, "disagree": 0}, "on_each_pair's_order": {"agree": 1, "disagree": 0}, "mean_difference": 0.11, "mean_absolute_difference_as_percent_of_the_mean_size": 15.0, "mean_absolute_difference_in_changes_between_members_as_percent_of_their_mean_size": 6.8}, "rev-vdW-DF2 against r²SCAN+rVV10": {"on_each_member's_sign": {"agree": 2, "disagree": 0}, "on_each_pair's_order": {"agree": 1, "disagree": 0}, "mean_difference": -0.055, "mean_absolute_difference_as_percent_of_the_mean_size": 7.5, "mean_absolute_difference_in_changes_between_members_as_percent_of_their_mean_size": 4.8}, "ωB97M-V against r²SCAN+rVV10": {"on_each_member's_sign": {"agree": 2, "disagree": 0}, "on_each_pair's_order": {"agree": 1, "disagree": 0}, "mean_difference": 0.17, "mean_absolute_difference_as_percent_of_the_mean_size": 23.1, "mean_absolute_difference_in_changes_between_members_as_percent_of_their_mean_size": 5.4}, "RPBE against r²SCAN+rVV10": {"on_each_member's_sign": {"agree": 1, "disagree": 1}, "on_each_pair's_order": {"agree": 1, "disagree": 0}, "mean_difference": 0.105, "mean_absolute_difference_as_percent_of_the_mean_size": 33.3, "mean_absolute_difference_in_changes_between_members_as_percent_of_their_mean_size": 33.3}}}, {"quantity": "the adsorption energy, in eV", "methods_and_checks": ["Plane-wave PAW DFT on slabs in the DFT code, with no zero-point terms. A learned potential proposed the structures, r²SCAN+rVV10 converged them, and any other method is a single point on those. This sort of step hasn't been checked against measurements. Where 17 saddles from the same search were set against experiments, mostly for small molecules on silicon and metals, r²SCAN+rVV10's energy from the gas was off by 0.38 eV on average (70% of their mean size), and too low in 16. RPBE has no dispersion term, so can put a state that dispersion binds, as it does a large adsorbed molecule, far too high. The methods' agreement is therefore also counted without it."], "members": [{"member": "F", "note": "Its own record lists a doubt. Its path also pulls a cation from its site. Its path starts after some of the surface's atoms have changed their bonds, whose barrier wasn't calculated.", "r²SCAN+rVV10": -0.74, "HSE06-D3(BJ)": -0.63, "rev-vdW-DF2": -0.68, "RPBE": -0.38, "ωB97M-V": -0.67}, {"member": "Cl", "note": "Its own record lists a doubt.", "r²SCAN+rVV10": -0.93, "HSE06-D3(BJ)": -0.94, "rev-vdW-DF2": -0.83, "RPBE": -0.44, "ωB97M-V": -0.82}], "agreement": {"margin": 0.03, "all methods but RPBE": {"on_each_member's_sign": {"agree": 2, "disagree": 0}, "on_each_pair's_order": {"agree": 1, "disagree": 0}}, "all methods": {"on_each_member's_sign": {"agree": 2, "disagree": 0}, "on_each_pair's_order": {"agree": 1, "disagree": 0}}, "HSE06-D3(BJ) against r²SCAN+rVV10": {"on_each_member's_sign": {"agree": 2, "disagree": 0}, "on_each_pair's_order": {"agree": 1, "disagree": 0}, "mean_difference": 0.05, "mean_absolute_difference_as_percent_of_the_mean_size": 7.2, "mean_absolute_difference_in_changes_between_members_as_percent_of_their_mean_size": 63.2}, "rev-vdW-DF2 against r²SCAN+rVV10": {"on_each_member's_sign": {"agree": 2, "disagree": 0}, "on_each_pair's_order": {"agree": 1, "disagree": 0}, "mean_difference": 0.08, "mean_absolute_difference_as_percent_of_the_mean_size": 9.6, "mean_absolute_difference_in_changes_between_members_as_percent_of_their_mean_size": 21.1}, "ωB97M-V against r²SCAN+rVV10": {"on_each_member's_sign": {"agree": 2, "disagree": 0}, "on_each_pair's_order": {"agree": 1, "disagree": 0}, "mean_difference": 0.09, "mean_absolute_difference_as_percent_of_the_mean_size": 10.8, "mean_absolute_difference_in_changes_between_members_as_percent_of_their_mean_size": 21.1}, "RPBE against r²SCAN+rVV10": {"on_each_member's_sign": {"agree": 2, "disagree": 0}, "on_each_pair's_order": {"agree": 1, "disagree": 0}, "mean_difference": 0.425, "mean_absolute_difference_as_percent_of_the_mean_size": 50.9, "mean_absolute_difference_in_changes_between_members_as_percent_of_their_mean_size": 68.4}}}, {"quantity": "the reaction energy, in eV", "methods_and_checks": ["Plane-wave PAW DFT on slabs in the DFT code, with no zero-point terms. A learned potential proposed the structures, r²SCAN+rVV10 converged them, and any other method is a single point on those. This sort of step hasn't been checked against measurements. Where 17 saddles from the same search were set against experiments, mostly for small molecules on silicon and metals, r²SCAN+rVV10's energy from the gas was off by 0.38 eV on average (70% of their mean size), and too low in 16. RPBE has no dispersion term, so can put a state that dispersion binds, as it does a large adsorbed molecule, far too high. The methods' agreement is therefore also counted without it."], "members": [{"member": "F", "note": "Its own record lists a doubt. Its path also pulls a cation from its site. Its path starts after some of the surface's atoms have changed their bonds, whose barrier wasn't calculated. It's to the lowest product found. The path's own is +1.76 eV in r²SCAN+rVV10.", "r²SCAN+rVV10": -0.18, "HSE06-D3(BJ)": -0.04, "rev-vdW-DF2": -0.19, "RPBE": -0.34, "ωB97M-V": -0.15}, {"member": "Cl", "note": "Its own record lists a doubt. It's to the lowest product found. The path's own is +0.65 eV in r²SCAN+rVV10. The lowest product also has O118–Al134 and Al139–Cl141 formed, and Al134–Cl141 parted, which its energy includes. ", "r²SCAN+rVV10": 0.58, "HSE06-D3(BJ)": 0.51, "rev-vdW-DF2": 0.38, "RPBE": -0.19, "ωB97M-V": 0.63}], "agreement": {"margin": 0.03, "all methods but RPBE": {"on_each_member's_sign": {"agree": 2, "disagree": 0}, "on_each_pair's_order": {"agree": 1, "disagree": 0}}, "all methods": {"on_each_member's_sign": {"agree": 1, "disagree": 1}, "on_each_pair's_order": {"agree": 1, "disagree": 0}}, "HSE06-D3(BJ) against r²SCAN+rVV10": {"on_each_member's_sign": {"agree": 2, "disagree": 0}, "on_each_pair's_order": {"agree": 1, "disagree": 0}, "mean_difference": 0.035, "mean_absolute_difference_as_percent_of_the_mean_size": 27.6, "mean_absolute_difference_in_changes_between_members_as_percent_of_their_mean_size": 27.6}, "rev-vdW-DF2 against r²SCAN+rVV10": {"on_each_member's_sign": {"agree": 2, "disagree": 0}, "on_each_pair's_order": {"agree": 1, "disagree": 0}, "mean_difference": -0.105, "mean_absolute_difference_as_percent_of_the_mean_size": 27.6, "mean_absolute_difference_in_changes_between_members_as_percent_of_their_mean_size": 25.0}, "ωB97M-V against r²SCAN+rVV10": {"on_each_member's_sign": {"agree": 2, "disagree": 0}, "on_each_pair's_order": {"agree": 1, "disagree": 0}, "mean_difference": 0.04, "mean_absolute_difference_as_percent_of_the_mean_size": 10.5, "mean_absolute_difference_in_changes_between_members_as_percent_of_their_mean_size": 2.6}, "RPBE against r²SCAN+rVV10": {"on_each_member's_sign": {"agree": 1, "disagree": 1}, "on_each_pair's_order": {"agree": 1, "disagree": 0}, "mean_difference": -0.465, "mean_absolute_difference_as_percent_of_the_mean_size": 122.4, "mean_absolute_difference_in_changes_between_members_as_percent_of_their_mean_size": 80.3}}}]}